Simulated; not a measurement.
{"formula": "Cd4P2I3", "space_group": "Pbca", "property": "the gap and the moments in HISS, a hybrid with two range separations", "method": {"name": "a middle-range hybrid, starting from the crystal as relaxed in r²SCAN+rVV10", "program": "dft", "run_in": "HISS", "in_general": "HISS has exact exchange only at middle range (Lucero et al., 2012). Spin–orbit coupling and zero-point motion are left out. Allowing for those, in our tests it usually beat HSE06 in main-group semiconductors above 1.5 eV (tetrahedral ones mostly within 0.3), copper and silver halides, and wide-gap ionic crystals, though there it stays too narrow. Narrower gaps were too wide, and transition-metal oxides' by up to 3 eV. The DFT code gives the levels and the moments, and our own scripts find the band edges among them.", "caveats": ["Spin–orbit coupling, which is left out, may narrow this gap. In our tests on 207 iodides, pooled over methods from PBE and r²SCAN to hybrids and G₀W₀, it took 0.2 eV off the gap in the median, and up to 0.5.", "The authors of HISS fitted its three parameters partly to the band gaps of a small set of solids, and this crystal may have been among them."]}, "notes": ["The DFT code calculated the crystal as relaxed in r²SCAN+rVV10, with no atom moved, in HISS, which has exact exchange only at middle range, on PBE: at most 36%, where two electrons are 0.8 Å apart, and none where they meet or are far apart."], "values": {"band_gap_by_HISS_in_eV": 2.76, "excess_of_the_least_direct_gap_over_the_band_gap_by_HISS_in_eV": 0}, "structure": {"cell": {"a": 12.62, "b": 12.927, "c": 12.706}, "sites": [["Cd", "8c", 0.0418, 0.2142, 0.0709], ["Cd", "8c", 0.0879, 0.0614, 0.791], ["Cd", "8c", 0.0941, 0.516, 0.9288], ["Cd", "8c", 0.203, 0.5908, 0.5759], ["P", "8c", 0.0531, 0.5467, 0.4515], ["P", "8c", 0.0957, 0.1026, 0.5971], ["I", "8c", 0.0628, 0.7468, 0.6756], ["I", "8c", 0.1842, 0.0765, 0.2457], ["I", "8c", 0.2472, 0.6808, 0.9288]], "relaxed_in": "r²SCAN+rVV10", "starting_structure": "a measured one from the Crystallography Open Database"}, "notes_on_the_results": {"notes": ["Band gap (HISS): 2.76 eV, direct, at Γ. Spin–orbit coupling, which is left out, may narrow this gap. In our tests on 207 iodides, pooled over methods from PBE and r²SCAN to hybrids and G₀W₀, it took 0.2 eV off the gap in the median, and up to 0.5. r²SCAN+rVV10's own gap is 1.98 eV, and direct."]}, "run_times": {"this_calculation": ["HISS single point (72 atoms, 2 k-points): 7.3 min on 32 vCPUs (AMD EPYC)."]}}